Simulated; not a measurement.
{"formula": "Au2Sb3Xe2F19", "space_group": "P-1", "property": "band gap", "method": {"name": "HSE06, without phonons or spin–orbit coupling, but for the values that name the coupling", "program": "dft", "known_error": "In our tests on 31 oxides and halides of Zn, Cd, Ga, In, Ge, Sn or Sb, HSE06's gap was nearly always narrower than the measured one, by 0.55 eV on average."}, "notes": ["HSE06's band edges were sought on its k-mesh, at points where the ground state's bands lie at or near their edges, and where its own levels pointed to a narrower gap. So a place that symmetry doesn't fix is usually taken from those bands, and is only rough.", "The change that spin–orbit coupling makes to the gap is from HSE06 made self-consistent with it.", "Coordinates of k are in the reciprocal axes of the conventional cell."], "structure": {"cell": {"a": 6.37, "b": 8.586, "c": 9.074, "alpha": 98.62, "beta": 100.2, "gamma": 112.44}, "sites": [["Au", "2i", 0.0332, 0.7168, 0.6507], ["Sb", "1a", 0, 0, 0], ["Sb", "2i", 0.4729, 0.247, 0.6165], ["Xe", "2i", 0.2537, 0.6197, 0.8656], ["F", "1g", 0, 0.5, 0.5], ["F", "2i", 0.0311, 0.9523, 0.7898], ["F", "2i", 0.1419, 0.2413, 0.0206], ["F", "2i", 0.1577, 0.2408, 0.5479], ["F", "2i", 0.2269, 0.7442, 0.3121], ["F", "2i", 0.2941, 0.0003, 0.0738], ["F", "2i", 0.321, 0.004, 0.5822], ["F", "2i", 0.4006, 0.5081, 0.3487], ["F", "2i", 0.4249, 0.273, 0.816], ["F", "2i", 0.4886, 0.2297, 0.4101]], "relaxed_in": "r²SCAN+rVV10", "starting_structure": "a calculated one from the Materials Project"}, "values": {"band_gap_eV": 1.39, "gap_type": "indirect", "valence_top_at": "zone-boundary point k = (0, 0, 0.5)", "conduction_bottom_at": "zone-boundary point k = (−0.5, 0.5, 0.5)", "least_direct_gap_eV": 1.45, "least_direct_gap_at": "near k = (0.31, 0.25, 0.17)", "band_gap_with_spin_orbit_eV": 1.36, "least_direct_gap_with_spin_orbit_eV": 1.42}, "ground_state": {"method": "r²SCAN+rVV10", "program": "dft", "energy_above_hull_meV_per_atom": 1, "band_gap_eV": 0.98, "band_gap_with_spin_orbit_eV": 0.96, "magnetic_order": "none"}, "run_times": {"this_property": ["HSE06 single point with band energies (26 atoms, 40 k-points, bands at 7 k-points): 63 s on 32 vCPUs (AMD EPYC).", "HSE06 single point with band energies (26 atoms, 12 k-points, bands at 4 k-points): 44 s on 16 vCPUs (AMD EPYC).", "HSE06+SOC single point with band energies (26 atoms, 12 k-points, bands at 4 k-points): 2.9 min on 32 vCPUs (AMD EPYC).", "Together these used 2.3 vCPU-hours."]}}